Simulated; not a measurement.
{"formula": "RbTi2(PO4)3", "space_group": "R-3c", "property": "relaxed structure and ground state", "method": {"name": "B3LYP", "program": "dft", "in_general": "The crystal is relaxed with density functional theory in a plane-wave PAW code, using B3LYP, a hybrid functional that was fitted to molecules, with a fifth of exact exchange, with spin. DFT starts from a learned potential's guess (PET-MAD or PET-OMat) where that lies near the starting structure, and from the starting structure too where the guess goes far. A few collinear magnetic orders are tried wherever a moment survives, and the relaxation keeps the starting symmetry unless such an order lowers it. All this is at 0 K, for perfectly ordered crystals, without zero-point energy, spin–orbit coupling, a Hubbard U or long-range dispersion forces. Here r²SCAN relaxes each crystal first and searches its magnetic orders. B3LYP then relaxes it again on a coarser k-mesh, and its energy is corrected to the usual mesh by the change that r²SCAN shows between the two. In HSE06, where we tested it, that leaves an error of about 2 meV per atom in an insulator, and up to 20 in a metal. Where both functionals give a crystal no moments and a gap of over 0.15 eV, and r²SCAN shows that the coarser mesh displaces its structure, that is corrected in the same way."}, "values": {"volume_Å3_per_atom": 13.38, "density_g_per_cm3": 3.21, "band_gap_eV": 4.58, "least_direct_gap_eV": 4.61, "magnetic_order": "none"}, "structure": {"cell": {"a": 8.401, "c": 23.642}, "sites": [["Rb", "6b", 0, 0, 0], ["Ti", "12c", 0, 0, 0.151], ["P", "18e", 0.2808, 0, 0.25], ["O", "36f", 0.0304, 0.2004, 0.8987], ["O", "36f", 0.0601, 0.21, 0.1991]], "relaxed_in": "B3LYP", "starting_structure": "a measured one from the Crystallography Open Database", "before_relaxation": {"space_group": "R-3c", "cell": {"a": 8.29, "c": 23.53}, "sites": [["Rb", "6b", 0, 0, 0], ["Ti", "12c", 0, 0, 0.1514], ["P", "18e", 0.2804, 0, 0.25], ["O", "36f", 0.0304, 0.2008, 0.8982], ["O", "36f", 0.0657, 0.2126, 0.1993]]}}, "measured": ["Measured at 295 K: a = 8.290 Å and c = 23.530 Å (Duhlev, Acta Crystallographica C, 1994; COD 2010095). The relaxed volume is 3.2% larger. In the measured cell, the relaxed fractional coordinates put every atom within 0.05 Å of its measured place."], "notes_on_the_results": {"notes": ["Relaxed RbTi₂(PO₄)₃: space group R-3c, 36 atoms in the primitive cell, 13.38 Å³ per atom, 3.21 g/cm³", "Neighbours: Rb has 12 O (6 at 2.86 and 6 at 3.43 Å) [6 more O at 4.05 Å]. Ti has 6 O (3 at 1.94 and 3 at 1.96 Å) [TiO₆ octahedron, angles 87 to 96°]. P has 4 O at 1.53 Å. O1 has 1 P at 1.53 Å, 1 Ti at 1.96 Å (P–O–Ti 159°) and 1 Rb at 2.86 Å. O2 has 1 P at 1.53 Å, 1 Ti at 1.94 Å (P–O–Ti 146°) and 1 Rb at 3.43 Å. The shortest Rb–Ti distance is 3.57 Å and Rb–P 3.63 Å.", "Formation energy: −2.777 eV per atom, from bcc Rb (space group Im-3m), hcp Ti (space group P6_3/mmc), black P (space group Cmce; measured enthalpies usually start from red P or else from white P, which lies higher) and O₂ molecules.", "Magnetism: no moments.", "r²SCAN had relaxed the crystal to 13.18 Å³ per atom.", "Band gap (B3LYP): 4.58 eV, indirect, from Γ to a point near k = (0, 0, 0.95). At their nearest, the two edges' k-points lie 0.25 Å⁻¹ apart. The least direct gap is 4.61 eV, at a point near k = (0, 0, 0.61). On this structure r²SCAN's gap is 3.07 eV, and its least direct gap is 3.10 eV. Here k is in the reciprocal axes of the conventional cell."]}, "run_times": {"this_calculation": ["The learned potential PET-MAD, first guess at the structure, which DFT may not use (36 atoms): 12 s on 4 vCPUs (Intel Xeon).", "r²SCAN single point, 2 runs (36 atoms): 17 s (2×2×2 k-mesh) and 21 s (25 k-points, spin-polarised) on 4 vCPUs (AMD EPYC).", "r²SCAN single point, 2 runs (36 atoms, 108 k-points): 9 s each on 16 vCPUs (AMD EPYC).", "r²SCAN relaxation (36 atoms, 25 k-points, 6 steps): 12 s on 16 vCPUs (AMD EPYC).", "B3LYP relaxation (36 atoms, 2×2×2 k-mesh, 8 steps): 41 s on 16 vCPUs (AMD EPYC).", "r²SCAN single point with band energies, 2 runs (36 atoms, 25 k-points): 10 s (bands at 36 k-points) and 23 s (bands at 28 k-points) on 16 vCPUs.", "r²SCAN single point with band energies (36 atoms, 25 k-points, bands at 7 k-points): 18 s on 4 vCPUs (AMD EPYC).", "B3LYP single point with band energies (36 atoms, 16 k-points, bands at 3 k-points): 31 s on 16 vCPUs (AMD EPYC).", "Together these used 41 vCPU-minutes."]}}